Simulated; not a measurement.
{"formula": "Y6PtO12", "space_group": "R-3", "property": "magnetic moments under pressure", "method": {"name": "r²SCAN, from cells of slightly less and more volume with the shape and atoms relaxed, at 0 K", "program": "dft", "known_error": "In our tests of r²SCAN on three strongly magnetic metals, the net moment's fall with pressure was within 12% of the measured one in two of them, but three times too small in YFe₂, and in 29 crystals whose d ln m/d ln V was 1 or more, another meta-GGA found no magnetic order in half, and typically differed by a factor of two in the rest."}, "notes": ["The values leave out spin–orbit coupling.", "The remaining notes are on the crystal's structure and ground state.", "The ground state's two gaps alone don't show whether spin–orbit coupling has inverted the bands.", "Without a U, r²SCAN can turn an insulating oxide or halide with moments into a metal.", "The magnetic orders were compared without spin–orbit coupling, which is strong on Pt, and can change which is lowest.", "r²SCAN can give a metal moments that are too large, or that the real one lacks, and can choose the wrong order."], "caution": "The crystal's structure or ground state is in some doubt; see the notes after the results.", "values": {"log_moment_slope_with_log_volume": null, "hydrostatic_bulk_modulus_GPa": null}, "structure": {"cell": {"a": 9.763, "c": 9.33}, "sites": [["Y", "18f", 0.0432, 0.2549, 0.6449], ["Pt", "3a", 0, 0, 0], ["O", "18f", 0.033, 0.2241, 0.4012], ["O", "18f", 0.0429, 0.1896, 0.8896]], "relaxed_in": "r²SCAN", "starting_structure": "a calculated one from the Alexandria database"}, "ground_state": {"method": "r²SCAN", "program": "dft", "energy_above_hull_meV_per_atom": 49, "magnetic_order": "ferromagnetic", "kind_of_order_is_decided_in_this_method": false}, "notes_on_the_results": {"notes": ["Under pressure the cell's shape doesn't follow smoothly, so the numbers that follow may be far off, and don't count as results. With 2% less and more volume (steps of 0.02 in ln V), and the shape and atoms relaxed, in the same magnetic order, the pressure changes by +3.40 and −3.06 GPa, which is a bulk modulus of 161 GPa. Each 1% of volume changes a by 0.33% and c by 0.34%. The integral of the spin density's size, which is 0.11 μB per atom, changes by +0.02% when squeezed and by −0.03% when stretched, so d ln m/d ln V is −0.01. The net moment doesn't change.", "The remaining notes are on the crystal's structure and ground state.", "The magnetic order is undecided, since the lowest states are too close to rank with confidence.", "A distortion to a lower symmetry strains the crystal by up to 0.4% and shifts atoms by up to 0.03 Å, which is averaged out in the structure that is given.", "By the formula's charges, its Pt has four 5d electrons, and in an octahedron spin–orbit coupling usually leaves such an ion with no moment (J = 0). So the real crystal may well have no moments on Pt, and no order of them. In our tests K₂OsBr₆ and Ba₂YIrO₆ kept their moments even with the coupling, though both are really non-magnetic (Warzanowski et al., doi:10.1103/PhysRevB.108.125120, 2023; and Hammerath et al., arXiv:1707.06027, 2017).", "Spin–orbit coupling takes the ground state's largest spin moment from 0.61 to 0.38 μB."]}, "run_times": {"this_property": ["r²SCAN relaxation in a fixed cell, 11 runs (19 atoms, 392 k-points, spin-polarised): from 62 s (1 step) to 4.8 min (11 steps) on 16 vCPUs (AMD EPYC), summing to 33 min."]}}